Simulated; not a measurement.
{"formula": "Li4MnNbW2O12", "space_group": "P1", "property": "altermagnetism and spin splitting", "method": {"name": "r²SCAN+U (U = 1.7 eV on Mn and 3 eV on W)", "program": "dft", "known_error": "Its classing of a given order agreed with a second analysis for all 137 antiferromagnets in our tests, so it is as sure as the calculated order and structure."}, "notes": ["The values leave out spin–orbit coupling.", "The remaining notes are on the crystal's structure and ground state.", "In our tests on oxides, the gap in r²SCAN with a U missed measured ones by 0.5 eV on average, and was about as often too wide as too narrow.", "r²SCAN+U can choose the wrong magnetic order, or give one to a crystal that really has none."], "values": {"is_altermagnet": false, "largest_spin_moment_within_a_sphere_μB": 3.33}, "structure": {"cell": {"a": 5.039, "b": 5.364, "c": 7.585, "alpha": 94.9, "beta": 90.83, "gamma": 90}, "sites": [["Li", "1a", 0, 0, 0], ["Li", "1a", 0.0016, 0.0202, 0.4612], ["Li", "1a", 0.5037, 0.4776, -0.0018], ["Li", "1a", 0.512, 0.4661, 0.4726], ["Mn", "1a", 0.5039, 0.0643, 0.1954], ["Nb", "1a", 0.0023, 0.5481, 0.7174], ["W", "1a", 0.015, 0.5703, 0.2133], ["W", "1a", 0.4965, 0.0445, 0.6933], ["O", "1a", 0.1311, 0.5917, 0.4416], ["O", "1a", 0.184, 0.8989, 0.7542], ["O", "1a", 0.2026, 0.2789, 0.1307], ["O", "1a", 0.3021, 0.7675, 0.1294], ["O", "1a", 0.3293, 0.3995, 0.7563], ["O", "1a", 0.3769, 0.1078, 0.465], ["O", "1a", 0.6379, 0.0951, 0.9175], ["O", "1a", 0.6876, 0.7653, 0.6193], ["O", "1a", 0.7048, 0.3843, 0.2434], ["O", "1a", 0.8133, 0.2669, 0.6194], ["O", "1a", 0.8201, 0.88, 0.2412], ["O", "1a", 0.877, 0.5809, 0.9455]], "relaxed_in": "r²SCAN+U (U = 1.7 eV on Mn and 3 eV on W)", "starting_structure": "a calculated one from the Materials Project"}, "ground_state": {"method": "r²SCAN+U", "program": "dft", "energy_above_hull_meV_per_atom": 35, "magnetic_order": "antiferromagnetic"}, "notes_on_the_results": {"notes": ["In the calculated order, spins are parallel out to 7.36 Å, and opposed in all of the Mn–Mn pairs at 7.59 Å and in all at 8.91 Å. The real crystal's pattern can be another.", "It isn't an altermagnet, since a translation takes one spin's atoms to the other's, which makes the two spins' bands the same at every k-point. None of the orders that were searched is one."]}}